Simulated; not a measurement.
{"formula": "TaVO5", "space_group": "P2_1/c", "property": "point defect", "of": {"defect": "V on Ta's site", "site": ["Ta", "4e", 0.0587, 0.2472, 0.3578]}, "method": {"name": "r²SCAN supercell at one k-point, searched from several starting structures in PBEsol, relaxed in VASP, given its energies by single points in our DFT code, corrected for its size, and set against HSE06's band edges", "program": "VASP 6.6.1 for the supercells' structures, with our DFT code for their energies, our DFT code for the band edges and the permittivity, and pydefect 0.10.1 for the correction", "known_error": "This sort of defect wasn't checked systematically, but donors' levels deeper than 0.1 eV were 0.4 eV from measured ones on average, and anion vacancies' 0.6 eV; formation energies were 0.5 eV off for Schottky and Frenkel pairs, nearly all in halides, and a like calculation of neutral oxygen vacancies was 0.8 eV off. All those tests but the oxygen vacancies' had VASP's energies for the supercells, and not our DFT code's. The cells weren't relaxed again in our DFT code, which would usually change the energies only slightly. A capture's relaxation and emission peak are more sensitive to that."}, "notes": ["The remaining notes are on the crystal's structure and ground state.", "In our tests on thirteen oxides of pentavalent V, the gap in r²SCAN was from 13% narrower than the measured one to 30% wider, and more often wider."], "caution": "Some of these results are doubtful; see the notes after them.", "structure": {"cell": {"a": 13.778, "b": 5.53, "c": 13.901, "beta": 120.34}, "sites": [["Ta", "4e", 0.0587, 0.2472, 0.3578], ["Ta", "4e", 0.4413, 0.7486, 0.7991], ["V", "4e", 0.1544, 0.7406, 0.562], ["V", "4e", 0.3457, 0.2424, 0.9076], ["O", "4e", 0.0054, 0.5197, 0.2604], ["O", "4e", 0.0768, 0.7452, 0.1268], ["O", "4e", 0.1194, 0.5251, 0.9724], ["O", "4e", 0.128, 0.0237, 0.9925], ["O", "4e", 0.2045, 0.248, 0.3654], ["O", "4e", 0.2953, 0.7425, 0.1611], ["O", "4e", 0.3749, 0.522, 0.3669], ["O", "4e", 0.378, 0.0234, 0.3509], ["O", "4e", 0.423, 0.2371, 0.5499], ["O", "4e", 0.4971, 0.0192, 0.757]], "relaxed_in": "r²SCAN", "starting_structure": "a calculated one from the Materials Project"}, "values": {"host_band_gap_eV": 3.6, "stable_charges": null, "transition_levels": [{"charges": "+3/+2", "above_valence_band_eV": null, "below_conduction_band_eV": null}, {"charges": "+2/0", "above_valence_band_eV": null, "below_conduction_band_eV": null}, {"charges": "0/-1", "above_valence_band_eV": 2.63, "below_conduction_band_eV": 0.98}, {"charges": "-1/-2", "above_valence_band_eV": 3.04, "below_conduction_band_eV": 0.56}], "formation_energy_with_fermi_level_at_valence_band_top_eV": {"+3": null, "+2": null, "0": 0.53, "-1": 3.16, "-2": 6.2}, "formation_energy_with_fermi_level_in_mid_gap_eV": 0.53, "growth_for_these_energies": {"favours_the_defect": "most", "chemical_potentials_from_elements_at_0_K_eV": {"V": -5.92, "Ta": -8.41}, "in_equilibrium_with": ["solid V₂O₅ from our own calculations"]}, "opposite_growth": {"chemical_potentials_from_elements_at_0_K_eV": {"V": -3.65, "Ta": -5.55}, "in_equilibrium_with": ["solid Ta₉VO₂₅ from the Materials Project"], "adds_to_formation_energy_eV": 0.59}, "unpaired_electrons": {"+3": null, "+2": null, "0": 0, "-1": 1, "-2": 2}, "capture_of_a_carrier": {"charge_before": -1, "captures": "hole", "zero_phonon_line_eV": 2.63, "relaxation_energy_eV": 0.74, "mean_phonon_energy_meV": 100, "huang_rhys_factor": 7.4, "classical_barrier_to_nonradiative_capture_eV": 1.21, "emission_peak_if_radiative_eV": 1.89, "emission_width_at_300_K_eV": 0.65}}, "ground_state": {"method": "r²SCAN", "program": "our DFT code", "energy_above_hull_meV_per_atom": 0, "magnetic_order": "none"}, "notes_on_the_results": {"notes": ["Charges from +4 to −4 were calculated, in a supercell of 112 atoms whose images lie 11.1 Å apart. There, at one mean-value k-point, away from Γ, VASP relaxed 44 defect structures with PBEsol, and then, with r²SCAN, the best at each charge that the defect held. A relaxation stops, often at its first step in the second functional, once it is predicted to gain under 4 meV more in the first or 8 meV in the second, and that gain is counted. One that runs out of steps may have up to 50 meV left. The size correction (after Kumagai and Oba) uses a static permittivity of 25 to 44 by axis. Of two sites it is on the one that is lowest at a charge of 0, by 0.00 eV in PBEsol. Its other charges were started only there, and on another site its levels may differ.", "Aligned by the mean electrostatic potential, HSE06's valence-band top lies 0.67 eV below r²SCAN's, and its conduction-band bottom 0.35 eV above r²SCAN's, whose gap is 2.58 eV with the supercell's settings. These values leave out spin–orbit coupling, which hardly changes the ground state's gap. Unless it is said below, a deep level stays put while those edges move, so its depth changes by that edge's shift.", "The formation energies and levels are from single points in our DFT code with r²SCAN, at the same k-point, on the structures that VASP relaxed: the perfect cell's and the defect's at charges of +4, +3, +2, +1, 0, −1, −2, −3 and −4, and also as the trapped hole distorts it. The elements' energies are our DFT code's too, as the chemical potentials are. The structures, the spins, the orbitals that decide which states count and the relaxation that follows a capture are VASP's. So are r²SCAN's own gap and band edges above, and the energy by which the perfect crystal traps a carrier, which therefore compares only roughly with the energies here.", "At a charge of 0, it has 6 O at 1.73 to 2.07 Å, where Ta had 6 O at 1.90 to 2.05 Å. At a charge of −1, with one unpaired electron and 72% of the atoms' spin on one V, it has 6 O at 1.74 to 2.05 Å, where Ta had 6 O at 1.90 to 2.05 Å. At a charge of −2, with two unpaired electrons and 65% of the atoms' spin on one V, it has 6 O at 1.88 to 2.00 Å, where Ta had 6 O at 1.90 to 2.05 Å. At a charge of −3, with three unpaired electrons and 45% of the atoms' spin on one V, it has 6 O at 1.93 to 1.98 Å, where Ta had 6 O at 1.90 to 2.05 Å. At a charge of +3, with one unpaired electron and 87% of the atoms' spin on two O, it has 5 O at 1.72 to 2.01 Å, where Ta had 6 O at 1.90 to 2.05 Å (of which 1 O is now 2.20 Å away), and lies 0.6 Å off the site, and one O atom has moved 1.3 Å off its site, and two O have formed a bond of 1.32 Å.", "At a charge of −1 the defect can capture a hole from the valence-band top, which frees 2.63 eV. The atoms then move, and give 0.74 eV to phonons, so the emission peaks at 1.89 eV. Of that relaxation, 0.28 eV is the correction for the cell's size, mostly for the ions' polarisation beyond it. The motion and its forces are only those within the cell. By the forces that set off that motion, the phonons' mean energy is 100 meV, and so the Huang–Rhys factor is 7.4. That makes the band 0.64 eV wide at half its height in the cold, and 0.65 eV at 300 K. The two states' parabolas cross 1.2 eV up, which is the classical barrier to capture without light. Any error in HSE06's gap passes into these energies. Stiff modes rule the phonons' mean energy, so the Huang–Rhys factor is a lower bound. This isn't the light of a transition within V's own d or f shells, which wasn't calculated. The hole is taken from its band's edge, though by this method it first traps itself in this crystal, by 0.56 eV, which would lower the zero-phonon line by as much. In our tests in GaN, this method's emission peaks were 0.15 to 0.9 eV too low.", "Where V has a partly filled d or f shell, its levels are less sure, since r²SCAN misplaces such a shell. At a charge of +2 a state with two unpaired electrons lay lowest in PBEsol, but had some of its charge in a band. So the one that was kept, with no unpaired electrons, may be an excited state, and that charge more stable than it seems.", "A state at a charge of +4 isn't counted, since this method can't put a further, loosely held hole on the same footing as the trapped first one.", "At a charge of −3, but for the move of the conduction-band bottom to HSE06's, electrons are bound hardly more deeply than in the perfect crystal, if at all, and may lie on the host. So that charge isn't counted. The closed shell at a charge of +2 came out unstable beside a stable open one, from whose structure it wasn't started. So a lower form or spin of it may have been missed, and its energy and levels aren't settled. Whether a charge more negative than −2 is stable isn't known, since that turns on an energy that this method can't give.", "These numbers aren't settled, and are only for information. With the Fermi level at the valence-band top, the formation energy came out at −1.20 eV at a charge of +2, 9.73 eV at −3 and 15.20 eV at −4.", "With the Fermi level at the valence-band top, the formation energy is −0.23 eV at a charge of +1. By these runs that charge is never stable.", "O₂ is taken as no richer than at 1000 K and 1 bar, and all else is at 0 K. With the Fermi level near enough to the valence-band top, or less than 0.50 eV below the conduction-band bottom, its energy is below zero, so it would form until it had pushed the Fermi level back.", "Its structure at a charge of +2 isn't described here, and may differ by bonds that are broken or made. An electron that might trap itself beside it wasn't sought. Only the nearest neighbours are listed, so longer bonds may be left out. In such a compound of Ta and V, HSE06's gap may be too wide as well as too narrow, and the levels' depths err with it. The edges' error also passes into the formation energies of charged states, and of those with a shallow or localised carrier.", "With two or more holes, this defect may have a lower structure than the search found, since the atoms around it can then bond or move in more ways than were tried. So the values that this is likeliest to change aren't given, and the others are for the structures that were found."]}, "run_times": {"this_property": ["Our DFT code, HSE06 single point (56 atoms, 8 k-points): 3.6 min on 32 vCPUs (AMD EPYC).", "Our DFT code, r²SCAN single point with band energies (56 atoms, 30 k-points, bands at 4 k-points): 22 s on 16 vCPUs (AMD EPYC).", "Our DFT code, r²SCAN single point with band energies (56 atoms, 30 k-points, bands at 12 k-points): 3.0 min on 4 vCPUs (Intel Xeon).", "Our DFT code, r²SCAN DFPT Γ-point phonons, permittivity and Born charges with their ground state (56 atoms, 16 k-points, further k-points of its own for the field's response): 8.1 min on 16 vCPUs (AMD EPYC).", "pydefect, finite-size charge corrections, 58 runs: 2 to 13 s each on 4 vCPUs, summing to 3.1 min.", "Our DFT code, r²SCAN single point, 11 runs (112 atoms, 1 k-point): from 56 s to 4.0 min (spin-polarised, charged cell) on 4 vCPUs (Intel Xeon), summing to 22 min.", "Its runs, timed or not, include those on the perfect crystal, and any on an element, but not those behind its hull of competing phases."]}}